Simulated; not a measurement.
{"formula": "SbSeI", "space_group": "Pnma", "property": "the optical frequencies, with the atoms that move in each", "method": {"name": "lattice dynamics at Γ, starting from the crystal as relaxed in vdW-DF3-opt2", "program": "VASP 6.6.1", "run_in": "vdW-DF3-opt2", "as_run": ["VASP calculated the vibrations at Γ from displacements in vdW-DF3-opt2, for the relaxed crystal."], "in_general": "The harmonic frequencies at the zone centre of the primitive cell are calculated in the ground state's own method and magnetic order, for a metal or an insulator. They leave out the longitudinal shift, anharmonicity and the rest of the zone, so they can't show that a crystal is stable. Against 15 or more crystals' measurements, r²SCAN's and HSE06's highest frequency was typically 2 or 3% off, more if soft. Our DFT code gives the force constants, or VASP the forces on displaced atoms, from which our own scripts take them. The scripts impose the crystal's symmetry and the acoustic sum rule, and find the modes."}, "notes": ["VASP calculated the vibrations at Γ from displacements in vdW-DF3-opt2, for the relaxed crystal."], "structure": {"cell": {"a": 8.696, "b": 4.137, "c": 10.486}, "sites": [["Sb", "4c", 0.1224, 0.25, 0.1285], ["Se", "4c", 0.3319, 0.25, 0.4508], ["I", "4c", 0.0162, 0.25, 0.6726]], "relaxed_in": "vdW-DF3-opt2", "starting_structure": "a measured one from the Crystallography Open Database"}, "values": {"lowest_optical_vibration_at_Γ_in_cm⁻¹": 27, "highest_vibration_at_Γ_without_the_longitudinal_shift_in_cm⁻¹": 202}, "notes_on_the_results": {"notes": ["Optical vibrations at Γ in cm⁻¹, each with the element that has the largest share of its kinetic energy: 27 (61% Sb), 33 (49% I), 42 (56% I), 45 (51% Sb), 46 (60% I), 50 (86% Sb), 50 (50% Sb), 54 (78% Sb), 58 (73% I), 59 (77% I), 60 (86% I), 62 (69% I), 71 (55% I), 71 (90% I), 75 (84% I), 92 (43% I), 93 (51% I), 100 (58% I), 100 (48% Sb), 109 (38% Sb), 118 (40% Se), 125 (76% Se), 126 (78% Se), 134 (95% Se), 136 (93% Se), 166 (65% Se), 171 (64% Se), 176 (59% Se), 179 (49% Se), 197 (70% Se), 201 (57% Se), 202 (61% Se), 202 (70% Se). In a polar crystal these are the transverse frequencies.", "Each element's frequency in cm⁻¹, if one of its atoms moved in every primitive cell, all in step, with the other atoms held, as a root mean square over sites and directions: Sb 110, Se 145 and I 70. The root mean square of all the frequencies at Γ, with the three acoustic ones as zero, is 113 cm⁻¹."]}, "run_times": {"this_calculation": ["VASP, vdW-DF3-opt2 forces in one displaced cell for Γ phonons, 24 runs (12 atoms): from 1.9 min to 10 min (both of those: 72 k-points) on 16 vCPUs, summing to 2.5 h."]}}